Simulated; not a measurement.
{"formula": "FeRuRh2", "space_group": "P4/mmm", "property": "Mössbauer parameters", "of": {"nucleus": "99Ru"}, "method": {"name": "r²SCAN", "program": "dft", "known_error": "In our tests its isomer shifts missed 11 measured ones by 0.06 mm/s on average, of a range of 1.9."}, "notes": ["The parameters are for atoms at rest. Velocities are for the γ ray of 89.4 keV. The coupling is eQVzz, for the excited level's tabulated quadrupole moment Q of +231 mb (Stone, IAEA, INDC(NDS)-0833, 2021).", "The hyperfine field rests on the calculated magnetic order, leaves out its orbital and dipolar parts, which can be as large, and isn't given as a value. In our tests on two oxides, with parallel spins, it was 0.9 and 2.9 times the measured one.", "The isomer shift is against Ru metal, from the density at the nucleus by a straight line that is fitted to the measured shifts of 11 sites. Four of those are complex ions, which we calculated in salts of our own choice. We haven't compared this nucleus's calculated couplings with measured ones.", "The gradients are those of the magnetic state, whose order, uneven filling of the orbitals or slight distortion can give a site a gradient or an asymmetry that the structure's symmetry forbids.", "The remaining notes are on the crystal's structure and ground state.", "r²SCAN puts the magnetic metals Cr, Fe and Co too low in energy beside many of their compounds, so one that has been made can seem unstable, most of all where that element is among its competing phases.", "r²SCAN can give a metal moments that are too large, or that the real one lacks, and can choose the wrong order."], "caution": "Some of these results are doubtful; see the notes after them.", "structure": {"cell": {"a": 2.697, "c": 7.34}, "sites": [["Fe", "1a", 0, 0, 0], ["Ru", "1b", 0, 0, 0.5], ["Rh", "2h", 0.5, 0.5, 0.2439]], "relaxed_in": "r²SCAN", "starting_structure": "a calculated one from the Alexandria database"}, "values": {"sites": {"Ru": {"isomer_shift_mm_per_s": -0.06, "quadrupole_coupling_mm_per_s": -0.14, "Vzz_1e21_V_per_m2": -1.75, "asymmetry": 0, "Vzz_axis": "along c", "contact_hyperfine_field_T": null}}}, "ground_state": {"method": "r²SCAN", "program": "dft", "energy_above_hull_meV_per_atom": 96, "magnetic_order": "antiferromagnetic"}, "notes_on_the_results": {"notes": ["At Ru, a coarser mesh of k-points changes the quadrupole coupling by 0.01 mm/s.", "At Ru the calculation gives a contact hyperfine field of zero.", "By Löwdin's projections, Ru's d orbitals hold 7.19 electrons, and dxy + dx²−y² − (dxz + dyz)/2 − dz² is −0.01, with z along the axis of Vzz. These counts move charge from anions to cations, so they compare only between sites with like neighbours, and to about 0.03 electron. A positive imbalance makes Vzz more positive, but uneven p orbitals, which aren't counted, often outweigh it.", "The remaining notes are on the crystal's structure and ground state.", "Against the structure on which the magnetic orders were first compared, the lowest one's relaxation strains the crystal by up to 1.6% and shifts atoms by up to 0.04 Å."]}, "run_times": {"this_property": ["r²SCAN single point with electric field gradients, 2 runs (8 atoms, spin-polarised): 14 s (1,728 k-points) and 31 s (3,888 k-points) on 16 vCPUs (AMD EPYC).", "r²SCAN single point (8 atoms, 800 k-points, spin-polarised): 33 s on 4 vCPUs (AMD EPYC).", "Together these used 14 vCPU-minutes."]}}